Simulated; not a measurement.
{"formula": "La3IrO7", "space_group": "Cmcm", "property": "dielectric response", "method": {"name": "PBEsol+U (U = 2.5 eV on Ir) perturbation theory, at 0 K, in its magnetic order and averaged over that order's domains", "program": "dft", "known_error": "In our tests of PBEsol on magnetic insulators, nearly all with a U, the electronic permittivity was typically 17% above the measured one (17 crystals, whose mean errors ran from 5 to 40%), and the static one typically 15% off, mostly too high, and at worst by about 43% (19, many measured at room temperature), but no tested crystal had a moment on a 4d or 5d metal."}, "notes": ["The indices and the reflectance, at normal incidence, hold well below the gap and above the vibrations, and the polarisability is by Clausius and Mossotti's relation. A single permittivity is a mean over directions, and the single index and the reflectance follow from the mean electronic permittivity. The principal indices are listed lowest first, and the birefringence is their spread.", "Tensors have x along a and y in the plane of a and b, and a Born tensor is that of the atom at its site's listed position, with a row for each direction of the field. An element's sites are numbered in the structure's order.", "The listed frequencies are harmonic, at Γ and transverse, with each degenerate set given once, and a negative one is imaginary. Stability away from Γ wasn't calculated.", "The remaining notes are on the crystal's structure and ground state.", "The ground state's band edges weren't searched for again with spin–orbit coupling, so its gap with that may be too wide. The ground state's two gaps alone don't show whether spin–orbit coupling has inverted the bands.", "The magnetic orders were compared without spin–orbit coupling, which is strong on Ir, and can change which is lowest.", "r²SCAN can choose the wrong magnetic order, or give one to a crystal that really has none."], "caution": "Some of these results are doubtful; see the notes after them.", "values": {"static_permittivity": null, "electronic_permittivity": 7.43, "ionic_permittivity": null, "refractive_index": 2.73, "principal_refractive_indices": [2.633, 2.713, 2.826], "birefringence": 0.193, "reflectance_below_the_gap": 0.214, "electronic_polarisability_Å3_per_formula_unit": 25.4, "static_permittivity_tensor": null, "electronic_permittivity_tensor": [[7.36, 0, 0], [0, 6.93, 0], [0, 0, 7.99]], "born_charges_e": [{"site": "La1", "mean": 4.29, "tensor": [[3.53, 0, 0], [0, 4.54, 0.03], [0, 0.42, 4.81]]}, {"site": "La2", "mean": 4.48, "tensor": [[5.42, -0.05, 0], [-0.5, 4.19, 0], [0, 0, 3.83]]}, {"site": "Ir", "mean": 5.01, "tensor": [[4.97, 0, 0], [0, 5.45, 0.17], [0, -1.27, 4.62]]}, {"site": "O1", "mean": -2.22, "tensor": [[-1.64, 0, 0], [0, -0.8, 0], [0, 0, -4.23]]}, {"site": "O2", "mean": -2.95, "tensor": [[-3.12, 0.09, 0], [0.13, -3.13, 0], [0, 0, -2.61]]}, {"site": "O3", "mean": -2.53, "tensor": [[-2.86, 1.23, -0.16], [1.2, -2.83, 0.19], [-0.28, 0.24, -1.91]]}], "infrared_active_frequencies_cm-1": [13, 34, 94, 101, 112, 113, 128, 130, 160, 191, 207, 217, 258, 273, 286, 294, 312, 350, 362, 382, 393, 396, 442, 469, 493, 502, 538, 543, 591], "permittivity_that_each_adds": null, "other_optical_frequencies_cm-1": [-110, 83, 87, 102, 111, 117, 140, 142, 147, 161, 181, 223, 241, 261, 272, 281, 305, 321, 331, 332, 337, 344, 345, 348, 366, 419, 421, 447, 508, 508, 555, 607, 648, 665], "highest_polar_longitudinal_frequency_cm-1": 637}, "structure": {"cell": {"a": 11.264, "b": 7.446, "c": 7.608}, "sites": [["La", "4a", 0, 0, 0], ["La", "8g", 0.2208, 0.3156, 0.25], ["Ir", "4b", 0, 0.5, 0], ["O", "4c", 0, 0.4112, 0.25], ["O", "8g", 0.1299, 0.031, 0.25], ["O", "16h", 0.1249, 0.3199, 0.542]], "relaxed_in": "r²SCAN", "starting_structure": "a calculated one from the Materials Project"}, "ground_state": {"method": "r²SCAN", "program": "dft", "energy_above_hull_meV_per_atom": 0, "magnetic_order": "antiferromagnetic"}, "notes_on_the_results": {"notes": ["In r²SCAN the gap is under 0.3 eV, so the crystal was relaxed again in PBEsol+U, with a U of 2.5 eV on Ir. These results are for that crystal, and the structure that is given is the one from which it began. The new cell is 2.3% smaller, and its gap on the k-mesh is 0.44 eV.", "The least direct gap is only 0.45 eV in PBEsol+U, whose gaps are usually too narrow, so the electronic permittivity and the figures that follow from it may be too large. In our tests r²SCAN's ε∞ was 7% above measurement in GaAs, but 29% in Cu₂O, whose band edge has d states.", "The static permittivity is too unsure to count as a result. A vibration at Γ is imaginary, at 110i cm⁻¹, so in PBEsol+U the crystal would distort, unless zero-point motion or heat holds it. The ions' response holds only at a minimum. Moving the atoms along the vibration at 110i cm⁻¹ would lower the space group to C2/c. As calculated, the static permittivity would be 22.9 along a, 110 along b and 31.2 along c, with a mean of 54.6.", "The lowest optical vibration's kinetic energy is 55% La and 45% O, and the highest one's 100% O.", "By site, the lowest vibration's kinetic energy is 55% La2 and 44% O3.", "Spin–orbit coupling may invert the bands, and these values, which leave it out, could then be far off.", "With so narrow a gap the electronic permittivity can be far off.", "The structure's symmetry forbids piezoelectricity.", "The remaining notes are on the crystal's structure and ground state.", "Without a U, the gap in r²SCAN of a compound with moments on an open d shell can be several times too narrow.", "By the formula's charges, its Ir has four 5d electrons, and in an octahedron spin–orbit coupling usually leaves such an ion with no moment (J = 0). So the real crystal may well have no moments on Ir, and no order of them. In our tests K₂OsBr₆ and Ba₂YIrO₆ kept their moments even with the coupling, though both are really non-magnetic (Warzanowski et al., doi:10.1103/PhysRevB.108.125120, 2023; and Hammerath et al., arXiv:1707.06027, 2017)."]}, "run_times": {"this_property": ["PBEsol+U single point, 8 runs (44 atoms, spin-polarised): from 14 s (18 k-points) to 2.3 min (96 k-points) on 16 vCPUs, summing to 7.5 min.", "PBEsol+U search for the lowest filling of the orbitals (44 atoms, 4 k-points, spin-polarised, light settings): 1.8 min on 4 vCPUs (AMD EPYC).", "PBEsol+U relaxation (44 atoms, 36 k-points, spin-polarised, 8 steps): 2.3 min on 16 vCPUs (AMD EPYC).", "PBEsol+U single point with band energies, 3 runs (44 atoms, 75 k-points, spin-polarised): from 48 s (bands at 32 k-points) to 3.1 min (bands at 17 k-points) on 16 vCPUs, summing to 6.0 min.", "PBEsol+U DFPT Γ-point phonons, permittivity and Born charges with their ground state (44 atoms, 75 k-points, 144-point k-mesh for the field's response in a reduced basis, spin-polarised): 6.9 h on 32 vCPUs (Intel Xeon).", "Together these used 227 vCPU-hours."]}}